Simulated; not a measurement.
{"formula": "SrZr(PO4)2", "space_group": "P-3m1", "property": "effective masses", "method": {"name": "r²SCAN without spin–orbit coupling or phonons, as the bare bands' conductivity masses, averaged over each edge's carriers at 300 K", "program": "The DFT code and BoltzTraP2 26.3.1", "known_error": "We have no test on bands as narrow as its holes', whose masses depend strongly on the functional, and whose real carriers often hop as small polarons, while in our tests the electrons' masses of 12 semiconductors were 8% off HSE06's."}, "notes": ["A carrier's mass is the harmonic mean over directions.", "The distance to the next band is the least at one k-point, among the states within 0.1 eV of the edge.", "The remaining notes are on the crystal's structure and ground state.", "The gap in r²SCAN is typically 20 to 30% too narrow, by our tests."], "values": {"electron_mass_mₑ": 0.92, "electron_masses_by_direction_mₑ": {"in the ab plane": 0.75, "along c": 1.7}, "electron_density_of_states_mass_mₑ": 0.93, "effective_density_of_conduction_states_at_300_K_per_cm3": 2.3e+19, "conduction_bottom_at": "Γ", "distance_to_the_next_conduction_band_eV": 0.52, "hole_mass_mₑ": 7.5, "hole_masses_by_direction_mₑ": {"in the ab plane": 9.7, "along c": 5.2}, "hole_density_of_states_mass_mₑ": 7.3, "effective_density_of_valence_states_at_300_K_per_cm3": 5e+20, "valence_top_at": "K", "distance_to_the_next_valence_band_eV": 0.0}, "structure": {"cell": {"a": 5.246, "c": 7.074}, "sites": [["Sr", "1a", 0, 0, 0], ["Zr", "1b", 0, 0, 0.5], ["P", "2d", "1/3", "2/3", 0.2337], ["O", "2d", "1/3", "2/3", 0.0218], ["O", "6i", 0.1748, 0.8252, 0.3134]], "relaxed_in": "r²SCAN", "starting_structure": "a calculated one from the Alexandria database"}, "ground_state": {"method": "r²SCAN", "program": "dft", "energy_above_hull_meV_per_atom": 30, "magnetic_order": "none"}, "notes_on_the_results": {"notes": ["The remaining notes are on the crystal's structure and ground state.", "Another structure of this formula, one from the Materials Project in space group P-1, lies 25 meV per atom below the crystal."]}, "run_times": {"this_property": ["r²SCAN single point with band energies, 2 runs (12 atoms, 72 k-points): 13 s (bands at 48 k-points) and 14 s (bands at 50 k-points) on 4 vCPUs (Intel Xeon).", "r²SCAN single point with band energies, 3 runs (12 atoms, 72 k-points): from 8 s to 11 s (both of those: bands at 320 k-points) on 16 vCPUs (Intel Xeon), summing to 28 s.", "BoltzTraP2, band interpolation and Boltzmann transport (12 atoms, 5 bands, 234 irreducible k-points): 5 s on 4 vCPUs (Intel Xeon).", "Together these used 9.6 vCPU-minutes."]}}